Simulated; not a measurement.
{"property": "binding energies and charge levels of a defect pair", "host": "zircon, ZrSiO₄", "formula": "ZrSiO4", "space_group": "I4_1/amd", "defect": "a vacancy of O next to a vacancy of O", "symbol": "v_O–v_O", "method": "The defects' values and the gaps are calculated by DFT, and not measured. The main ones are the hybrid HSE06's, with PBE0's and r²SCAN's beside them where those were obtained. The program is the DFT code, a plane-wave PAW code, at 420 eV, with one mean-value k-point in each supercell. In every functional the cell is held at r²SCAN's lattice, and the host's sites and the distances between them are r²SCAN's. At each charge r²SCAN relaxed many starts in the small cell (sites, bonds made or broken, spins and random moves), and the best of those in the main cell. HSE06 then relaxed the best few at the charges that might be stable, with further starts where a carrier might settle on one atom. PBE0, whose gap is wider, relaxed HSE06's lowest states again. Charged cells have Kumagai and Oba's correction (Phys. Rev. B 89, 195205), by our own code, with the static permittivity. Band edges are the perfect crystal's in the same functional, a hybrid's from a coarse mesh plus r²SCAN's change to a fine one, and they aren't shifted to the measured gap. As a check of the size, r²SCAN's lowest structures were relaxed again in the large cell. There is no spin–orbit coupling, dispersion term or vibrational energy. Each run's spin is collinear and fixed. Open shells with no net spin were tried only on dangling bonds in a covalent crystal, or where some moments had turned over by themselves. Holes on separate anions were mostly tried only with parallel spins, so their net spin is undecided.", "known_error": "Against 60 measured levels of pairs, most of them in Si and none a deep one in an oxide, this method's HSE06 missed by 0.09 eV on average and by at most 0.42, so close levels or spins may be in the wrong order, and 14 of the 60 came out metastable or at or beyond a band's edge. Against 18 measured binding energies HSE06 missed by 0.21 eV on average and by at most 0.74, nearly always binding too strongly. Other functionals' values weren't checked against measurements. Levels in wide-gap oxides and nitrides are probably less sure, since they move with the share of exact exchange. The large cell moved about 95% of r²SCAN's levels and bindings by 0.09 eV or less, though it tends to move a layered host's further. Searching 61 defects again, with three times the random moves, found a lower state in HSE06 for 5 of them, by 0.2 to 0.5 eV, and at 7 of 183 stable charges.", "definitions": "The two parts are nearest neighbours of their kinds of site, and an interstitial lies beside its partner or on an atom beside it. A binding energy is the separate parts' energy less the pair's, so it's positive where they attract. At a fixed charge the parts share it in the cheapest way that their counted states allow, which may leave a hole (h⁺) or an electron (e⁻) to the crystal. At a given Fermi level each has its own stable charge, and electrons come and go at that level. A neutral defect is the lowest of its neutral state and its charged ones with their carriers given to the crystal, at the band's edge or self-trapped. Each charge has the lowest sites, shape and spin that were found for it, so a level may join states on unlike sites. Levels are thermodynamic. Stable charges, structures and unlabelled values are HSE06's. A level at or just beyond an edge is of a localised state, and may lie inside the real gap, above all where HSE06's is too narrow. Another functional's values are for the same charges, from its own valence band, and may lie outside its own gap. They're left out where no such state was obtained in it, or its lowest isn't counted. A state isn't counted if a carrier has over 30% of its weight spread on the far half of the atoms, so shallow, hydrogen-like levels are missing, and such a donor or acceptor shows as charged across the gap. Nor is one in which the host breaks down at an extreme charge, by joining its anions with more holes than the parts bring or by further atoms leaving their sites, though most that have a milder charge's shape do count, as do most pairs with v_O at +2. Such states weren't searched in full. A state's energy is its cell's less the perfect cell's, with its electrons exchanged at the valence band's top and no reservoir for its atoms. Its nearest atoms are in Å from its middle. An atom's moment is the spin in its share of the cell, which can be a neighbour's dangling bond's. A small v is a vacancy.", "notes_with_values_in_HSE06_unless_they_name_another_method": ["Some of these results are doubtful; see the notes after them."], "band_gap_eV": {"HSE06": 6.45, "PBE0": 7.23, "r2SCAN": 5.24}, "binding_energies": {"at_fixed_charge": [{"reaction": "v_O(+2) + v_O(+2) → v_O–v_O(+4)", "binding_eV": {"HSE06": 0.98, "PBE0": 0.99, "r2SCAN": 1.02, "r2SCAN_in_the_large_cell": 0.96}}, {"reaction": "v_O(0) + v_O(+1) → v_O–v_O(+1)", "binding_eV": {"HSE06": 1.26, "PBE0": 1.26, "r2SCAN": 1.21, "r2SCAN_in_the_large_cell": 1.2}}, {"reaction": "v_O(0) + v_O(0) → v_O–v_O(0)", "binding_eV": {"HSE06": 0.35, "PBE0": 0.34, "r2SCAN": 0.35, "r2SCAN_in_the_large_cell": 0.35}}, {"reaction": "v_O(-1) + v_O(-1) → v_O–v_O(-2)", "binding_eV": {"HSE06": 0.41, "PBE0": 0.4, "r2SCAN": 0.45, "r2SCAN_in_the_large_cell": 0.44}}, {"reaction": "v_O(-2) + v_O(-1) → v_O–v_O(-3)", "binding_eV": {"HSE06": 0.2, "PBE0": 0.18, "r2SCAN": 0.24, "r2SCAN_in_the_large_cell": 0.21}}], "by_fermi_level_in_HSE06": [{"fermi_level": "the valence band's top", "reaction": "v_O(+2) + v_O(+2) → v_O–v_O(+4)", "binding_eV": {"HSE06": 0.98}}, {"fermi_level": "mid-gap", "reaction": "v_O(+2) + v_O(+2) → v_O–v_O(+4)", "binding_eV": {"HSE06": 0.98}}, {"fermi_level": "the host's own trapped electron's", "reaction": "v_O(-2) + v_O(-2) → v_O–v_O(-3) + e⁻", "binding_eV": {"HSE06": -0.21}}], "between_neutral_defects_in_HSE06": {"binding_eV": {"HSE06": 0.35}, "with_their_carriers_in_the_crystal": []}}, "stable_charges_in_HSE06": [4, 1, 0, -2, -3], "charge_transition_levels": [{"transition": "(+4/+1)", "above_valence_band_eV": {"HSE06": 3.39, "PBE0": 3.78, "r2SCAN": 2.47, "r2SCAN_in_the_large_cell": 2.46}, "below_conduction_band_in_HSE06_eV": 3.06}, {"transition": "(+1/0)", "above_valence_band_eV": {"HSE06": 3.94, "PBE0": 4.34, "r2SCAN": 3.09, "r2SCAN_in_the_large_cell": 3.08}, "below_conduction_band_in_HSE06_eV": 2.51}, {"transition": "(0/-2)", "above_valence_band_eV": {"HSE06": 5.85, "PBE0": 6.25, "r2SCAN": 4.99, "r2SCAN_in_the_large_cell": 5.0}, "below_conduction_band_in_HSE06_eV": 0.61}, {"transition": "(-2/-3)", "above_valence_band_eV": {"HSE06": 6.17, "PBE0": 6.58, "r2SCAN": 5.29, "r2SCAN_in_the_large_cell": 5.33}, "below_conduction_band_in_HSE06_eV": 0.28}], "levels_of_metastable_charges_between": [{"transition": "(+4/+3)", "above_valence_band_eV": {"HSE06": 4.15, "r2SCAN": 3.22}, "below_conduction_band_in_HSE06_eV": 2.3}, {"transition": "(+3/+2)", "above_valence_band_eV": {"HSE06": 2.69, "r2SCAN": 1.78}, "below_conduction_band_in_HSE06_eV": 3.76}, {"transition": "(+2/+1)", "above_valence_band_eV": {"HSE06": 3.33, "r2SCAN": 2.41}, "below_conduction_band_in_HSE06_eV": 3.12}, {"transition": "(0/-1)", "above_valence_band_eV": {"HSE06": 5.85, "PBE0": 6.24, "r2SCAN": 5.04, "r2SCAN_in_the_large_cell": 5.04}, "below_conduction_band_in_HSE06_eV": 0.6}, {"transition": "(-1/-2)", "above_valence_band_eV": {"HSE06": 5.84, "PBE0": 6.26, "r2SCAN": 4.95, "r2SCAN_in_the_large_cell": 4.97}, "below_conduction_band_in_HSE06_eV": 0.61}], "parts_alone": {"v_O": {"stable_charges_in_HSE06": [2, 0, -1, -2], "charge_transition_levels": [{"transition": "(+2/0)", "above_valence_band_eV": {"HSE06": 3.37, "PBE0": 3.76, "r2SCAN": 2.46, "r2SCAN_in_the_large_cell": 2.46}, "below_conduction_band_in_HSE06_eV": 3.08}, {"transition": "(0/-1)", "above_valence_band_eV": {"HSE06": 5.88, "PBE0": 6.28, "r2SCAN": 5.04, "r2SCAN_in_the_large_cell": 5.05}, "below_conduction_band_in_HSE06_eV": 0.57}, {"transition": "(-1/-2)", "above_valence_band_eV": {"HSE06": 5.96, "PBE0": 6.36, "r2SCAN": 5.09, "r2SCAN_in_the_large_cell": 5.09}, "below_conduction_band_in_HSE06_eV": 0.49}], "levels_of_metastable_charges_between": [{"transition": "(+2/+1)", "above_valence_band_eV": {"HSE06": 3.71, "PBE0": 4.09, "r2SCAN": 2.68, "r2SCAN_in_the_large_cell": 2.69}, "below_conduction_band_in_HSE06_eV": 2.74}, {"transition": "(+1/0)", "above_valence_band_eV": {"HSE06": 3.03, "PBE0": 3.42, "r2SCAN": 2.23, "r2SCAN_in_the_large_cell": 2.23}, "below_conduction_band_in_HSE06_eV": 3.42}]}}, "states": [{"method": "HSE06", "charge": 4, "stable_for_fermi_levels_eV": [0.0, 3.39], "net_spin_μB": 0, "structure": "One Si lies between the sites, with 4 O at 1.59 to 1.69 Å. A 4-fold site of Si is empty, 1.76 Å from the Si. A 3-fold site of O is empty, 2.96 Å from the Si. A 3-fold site of O is empty, 2.96 Å from the Si.", "energy_eV": {"HSE06": 1126.689}, "of_which_Kumagai_Oba_correction_eV": 1.55, "nearest_atoms": ["Si 1.24 1.24 0.00", "O 0.15 1.19 -1.16", "O 1.18 0.15 1.16", "O 2.85 1.18 -0.50", "O 1.18 2.85 0.50", "Zr 0.00 -3.52 -1.48", "Zr -3.52 0.00 1.49", "O -0.03 -2.08 -3.26", "O -2.08 -0.01 3.27", "Zr 0.08 -0.01 3.14", "Zr -0.02 0.09 -3.13", "O 2.00 -0.19 -2.57", "O -0.19 2.01 2.58", "O -1.18 -3.24 0.37", "O -3.24 -1.19 -0.37", "O -2.01 -0.02 -2.52", "O -0.02 -2.01 2.53", "O -3.24 1.20 -0.37", "O 1.20 -3.25 0.38", "Si 3.24 -0.13 -1.54", "Si -0.13 3.24 1.54", "O 3.36 2.06 1.86", "O 2.06 3.37 -1.87"]}, {"method": "HSE06", "charge": 3, "stable_for_fermi_levels_eV": null, "net_spin_μB": 1, "structure": "One Si lies between the sites, with 4 O at 1.58 to 1.69 Å. A 4-fold site of Si is empty, 1.76 Å from the Si. A 3-fold site of O is empty, 2.97 Å from the Si. A 3-fold site of O is empty, 2.96 Å from the Si. Its largest moments, in μB, are 0.33 on Zr and 0.33 on Zr.", "energy_eV": {"HSE06": 1130.842}, "of_which_Kumagai_Oba_correction_eV": 0.802}, {"method": "HSE06", "charge": 2, "stable_for_fermi_levels_eV": null, "net_spin_μB": 0, "structure": "A 3-fold site of O is empty. A 3-fold site of O is empty. The two empty sites are 2.44 Å apart.", "energy_eV": {"HSE06": 1133.533}, "of_which_Kumagai_Oba_correction_eV": 0.321}, {"method": "HSE06", "charge": 1, "stable_for_fermi_levels_eV": [3.39, 3.94], "net_spin_μB": 1, "structure": "A 3-fold site of O is empty. A 3-fold site of O is empty. The two empty sites are 2.44 Å apart. Its largest moments, in μB, are 0.35 on Si, 0.15 on Zr, 0.10 on Zr and 0.10 on Zr.", "energy_eV": {"HSE06": 1136.861}, "of_which_Kumagai_Oba_correction_eV": 0.035, "nearest_atoms": ["Si 0.00 0.00 0.98", "Zr 0.00 3.43 -0.42", "Zr 0.00 -3.43 -0.42", "Zr 0.00 0.00 -1.97", "O 0.00 2.11 -2.24", "O 0.00 -2.11 -2.25", "O 1.21 0.00 2.10", "O -1.21 0.00 2.10", "O -1.20 3.28 1.46", "O 1.20 3.28 1.46", "O 1.20 -3.28 1.46", "O -1.20 -3.28 1.46", "O -2.05 0.00 -1.46", "O 2.05 0.00 -1.46"], "next_state_found": {"method": "HSE06", "higher_by_eV": {"HSE06": 0.31}, "net_spin_μB": 1, "structure": "A 3-fold site of O is empty. A 3-fold site of O is empty. The two empty sites are 2.75 Å apart. Its largest moments, in μB, are 0.36 on Si."}}, {"method": "HSE06", "charge": 0, "stable_for_fermi_levels_eV": [3.94, 5.85], "net_spin_μB": 0, "structure": "A 3-fold site of O is empty. A 3-fold site of O is empty. The two empty sites are 2.44 Å apart.", "energy_eV": {"HSE06": 1140.804}, "of_which_Kumagai_Oba_correction_eV": 0, "nearest_atoms": ["Si 0.00 0.00 0.91", "Zr 0.00 3.34 -0.43", "Zr 0.00 -3.34 -0.43", "Zr 0.00 0.00 -1.87", "O 0.00 2.11 -2.26", "O 0.00 -2.11 -2.26", "O 1.21 0.00 2.09", "O -1.21 0.00 2.09", "O -1.21 3.28 1.47", "O 1.21 -3.28 1.47", "O -1.21 -3.28 1.47", "O 1.21 3.28 1.47", "O -2.08 0.00 -1.47", "O 2.08 0.00 -1.47"], "next_state_found": {"method": "HSE06", "higher_by_eV": {"HSE06": 0.16}, "net_spin_μB": 0, "structure": "A 3-fold site of O is empty. A 3-fold site of O is empty. The two empty sites are 2.75 Å apart."}}, {"method": "HSE06", "charge": -1, "stable_for_fermi_levels_eV": null, "net_spin_μB": 1, "structure": "A 3-fold site of O is empty. A 3-fold site of O is empty. The two empty sites are 3.08 Å apart. Its largest moments, in μB, are 0.73 on Zr.", "energy_eV": {"HSE06": 1146.656}, "of_which_Kumagai_Oba_correction_eV": 0.192}, {"method": "HSE06", "charge": -2, "stable_for_fermi_levels_eV": [5.85, 6.17], "net_spin_μB": 0, "structure": "A 3-fold site of O is empty. A 3-fold site of O is empty. The two empty sites are 2.85 Å apart. Of the host's other atoms, these have drawn together: Zr–Si from 3.63 to 2.78 Å.", "energy_eV": {"HSE06": 1152.497}, "of_which_Kumagai_Oba_correction_eV": 0.617, "nearest_atoms": ["Si -1.94 -0.56 -0.25", "Si 0.97 -0.40 -1.69", "Zr 0.55 -0.60 0.97", "Zr 1.04 2.66 -0.35", "Zr -2.23 -0.63 2.67", "O -3.34 -0.59 0.73", "O 0.94 1.46 1.49", "O 1.04 -1.84 -0.82", "O -0.16 -0.58 3.11", "O 2.22 -0.54 -2.87", "O -2.19 -1.81 -1.39", "O -0.17 -0.55 -2.92", "O -2.30 0.62 -1.42", "O -0.16 2.67 -2.24", "O 2.26 2.69 -2.25", "O -2.24 1.49 2.25", "O -2.26 -2.73 2.27", "O 3.15 -0.61 0.81"], "next_state_found": {"method": "HSE06", "higher_by_eV": {"HSE06": 0.16}, "net_spin_μB": 2, "structure": "A 3-fold site of O is empty. A 3-fold site of O is empty. The two empty sites are 2.85 Å apart. Of the host's other atoms, these have drawn together: Si–Zr from 3.63 to 2.82 Å. Its largest moments, in μB, are 0.76 on Zr, 0.47 on Zr and 0.17 on Si."}}, {"method": "HSE06", "charge": -3, "stable_for_fermi_levels_eV": [6.17, 6.45], "net_spin_μB": 1, "structure": "A 3-fold site of O is empty. A 3-fold site of O is empty. The two empty sites are 2.85 Å apart. Of the host's other atoms, these have drawn together: Si–Zr from 3.63 to 2.75 Å and Si–Zr from 3.63 to 2.94 Å. Its largest moments, in μB, are 0.56 on Zr and 0.20 on Zr.", "energy_eV": {"HSE06": 1158.671}, "of_which_Kumagai_Oba_correction_eV": 1.252, "nearest_atoms": ["Si 1.92 0.54 0.22", "Si -1.03 0.33 1.72", "Zr -1.01 -2.13 0.48", "Zr -0.74 0.56 -1.02", "Zr 2.25 0.63 -2.67", "O 3.34 0.57 -0.75", "O -1.02 1.76 0.80", "O 0.18 0.60 -3.10", "O -0.95 -1.47 -1.62", "O 2.14 1.79 1.35", "O 0.14 0.55 2.92", "O -2.25 0.60 2.91", "O 2.29 -0.62 1.42", "O 2.23 -1.49 -2.25", "O 0.21 -2.66 2.33", "O 2.26 2.73 -2.27", "O -2.29 -2.68 2.32", "O -3.15 0.65 -0.81"], "next_state_found": {"method": "HSE06", "higher_by_eV": {"HSE06": 0.07}, "net_spin_μB": 1, "structure": "A 3-fold site of O is empty. A 3-fold site of O is empty. The two empty sites are 2.85 Å apart. Of the host's other atoms, these have drawn together: Si–Zr from 3.63 to 2.63 Å. Its largest moments, in μB, are 0.43 on Zr, 0.16 on Si and 0.11 on Zr."}}], "search": {"charges_tried": [-6, -5, -4, -3, -2, -1, 0, 1, 2, 3, 4], "r2SCAN_relaxations_in_the_small_cell": 587, "r2SCAN_relaxations_in_the_main_cell": 56, "HSE06_relaxations": 32}, "host_crystal": {"lattice": "relaxed in r²SCAN", "primitive_cell_Å": ["3.3118 3.3118 2.9941", "-3.3118 -3.3118 2.9941", "3.3118 -3.3118 -2.9941"], "atoms_Å": ["Zr 0.0000 -1.6559 0.7485", "Zr 3.3118 -1.6559 2.2456", "Si 3.3118 -1.6559 -0.7485", "Si 0.0000 -1.6559 3.7426", "O 3.3118 -2.8747 -1.8211", "O 0.0000 -0.4371 4.8152", "O 1.2188 -1.6559 2.6700", "O 2.0930 -1.6559 0.3241", "O 0.0000 -3.7489 1.1729", "O 3.3118 0.4371 1.8211", "O -1.2188 -1.6559 2.6700", "O 4.5306 -1.6559 0.3241"], "static_permittivity_in_r2SCAN_xx_yy_zz": [12.6, 12.6, 11.9], "supercells": {"small": {"atoms": 96, "nearest_image_Å": 11.1}, "main": {"atoms": 180, "nearest_image_Å": 13.8, "matrix": [[-3, -2, -2], [2, 0, -1], [0, -1, 2]], "k_point": [0.23, -0.23, -0.25]}, "large": {"atoms": 360, "nearest_image_Å": 16}}}, "notes_on_the_results": {"notes_with_values_in_HSE06_unless_they_name_another_method": ["v_O(-2) has another spin within 0.1 eV, so its spin is undecided.", "As the cell gives it, v_O would also take the charge -3 within 0.3 eV of the conduction band. That isn't counted, as those electrons may be the host's own, and so may those of any level as near to that band.", "In HSE06 the host traps an electron by itself, 0.09 eV from the band's edge, so a further one that a defect holds no more than 0.05 eV deeper isn't counted."]}, "run_times": ["search of many r²SCAN relaxations, four at a time, in the small cell, 14 runs (94 to 95 atoms): 838 to 2,469 s each on 16 vCPUs (AMD EPYC, Intel Xeon).", "r²SCAN relaxation, in the main cell, 57 runs: 53 to 628 s each on 8 vCPUs (AMD EPYC, Intel Xeon).", "HSE06 band edges, in the primitive cell (12 atoms): 13 s on 32 vCPUs (AMD EPYC).", "r²SCAN band edges, in the primitive cell, 2 runs (12 atoms): 6 to 14 s each on 32 vCPUs (AMD EPYC).", "HSE06 relaxation, in the main cell, 33 runs: 6 to 25 s each on one H100.", "r²SCAN relaxation, in the large cell, 8 runs: 5 to 14 s each on one H100.", "PBE0 relaxation, in the main cell, 8 runs: 6 to 16 s each on one H100.", "PBE0 band edges, in the primitive cell (12 atoms): 22 s on 32 vCPUs (AMD EPYC)."]}